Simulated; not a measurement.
{"subject": "A step of wet etching: the Si–N bond of SiF₃–NHSiH₃, attacked in water by water, helped by F⁻, with 3 further water molecules", "context": "The cluster is a free molecule that stands for one site of silicon nitride, with no lattice to hold it. The etchant is met in ammonium fluoride. Clusters and etchants are crossed systematically, so this needn't be a workable etch, and one step's rate isn't a film's etch rate.", "cluster_smiles": "F[Si:1](F)(F)[NH:2][SiH3]", "etchant_smiles": "[OH2:3].[F-]", "numbered_atoms": "1 is the centre, 2 leaves it, and 3 or an atom like it attacks. Protons on N, O, S and halogens are free to move, so the names are of the starting forms.", "total_charge": -1, "method": {"search": "A learned potential (OrbMol-v2), with a correction for the solvent that we fitted to DFT, searched at random for the complexes, intermediates and saddles, with protons passing directly or by way of the other molecules. It kept only paths on which the named etchant breaks the named bond, though a water may bind the centre too, and which leave the cluster's other bonds whole. So an attack by another of the molecules, on another bond or on a capping group may be faster. Most of that search ran on a quicker network that we taught to copy the potential, which then refined the lowest. All structures are closed shells, so no path by way of radicals, or of the solid's own electrons and holes, was searched.", "structures_and_vibrations": "B3LYP-D4 in PySCF, in a C-PCM continuum of water with SMD's radii (but at least 2 Å for metals), then converged the lowest candidates, followed each saddle downhill to both its ends by relaxations in short steps, and gave the vibrations, by differences of its forces. Its basis is def2-SVP on H to F, and def2-TZVP on heavier atoms without the main groups' f functions, with diffuse functions on N, chalcogens and halogens. Every structure, vibration and energy here is from DFT or beyond. ", "energies": "Final energies are single points by PySCF, in the def2-TZVPD basis with density fitting, in SMD's continuum of water at 25 °C, with SMD18's radii for Br and I and at least 2 Å for each metal. Elements past Kr have def2's scalar-relativistic core potentials, and there is no other relativity, no spin–orbit coupling and no counterpoise correction. The second continuum is C-PCM, with 1.2 times the van der Waals radii (1.32 Å for H, and at least 2.4 Å for metals) and no surface tensions. The values in a vacuum are on the same structures. There most ions with two or more negative charges don't bind their last electrons, which only the basis holds in. CCSD(T) is a composite estimate of its basis limit in a vacuum, with ωB97M-V's solvation energy added: Hartree–Fock in quadruple zeta, MP2's correlation extrapolated from triple and quadruple zeta (both by PySCF), and Psi4's DLPNO-CCSD(T) less its local MP2 in triple zeta, with its normal cut-offs, but for a tight one on pairs and looser ones on triples. The bases are jun-cc-pV(n+d)Z for H, B to F and Al to Cl, cc-pwCVnZ for the d block, and aug-cc-pwCVnZ less its highest diffuse shell for the heavier p block, with core potentials from Cu on. The d block's outer cores and the heavier p block's d shells are correlated, and other cores are frozen. On 14 small reactions of ours, the local approximation was 0.014 eV (0.6% of their mean size) from canonical CCSD(T) on average, and at most 0.04 eV (3%), and bound every complex a little too weakly.", "charges_and_bond_orders": "Charges, Wiberg's bond orders (both in intrinsic atomic orbitals) and frontier levels are ωB97M-V's in SMD. Atoms are numbered by their lines in that point's own structure, and angles are in degrees.", "free_energies": "A free energy adds to each method's energy the zero-point and thermal terms of a rigid rotor and harmonic oscillator, with Grimme's free-rotor entropy for soft modes, at 1 mol/L. Each state is the lowest arrangement that was found for it, with no symmetry number or entropy of conformers, so values are for one bond. Changes of conformer and of hydrogen bonds, the moves of protons away from an intermediate's centre or within the reactants' and products' complexes, and a metal's uptake of water are all taken to be fast.", "barriers_and_rates": "The barrier is the largest rise in free energy along the path, from the separate reactants, their complex, or any intermediate that is reached before that rise's top. B3LYP-D4, with estimated thermal terms, judges which minima off the path are so reached. But where such a minimum seemed deep enough to raise the barrier, and its way in lay within about 30 kJ/mol of that top, ωB97M-V at 25 °C settles it for all methods. Every method's barrier is along the path that is lowest by ωB97M-V, which needn't be its own lowest. Rates are Eyring's, with no tunnelling or recrossing. The continuum is that of pure water at 25 °C at every temperature, which is a rough stand-in for a hot or concentrated bath, and its own entropy is counted in the energy. Bringing molecules together costs a gas's entropy here, so a barrier from the separate reactants probably grows too fast with temperature, by roughly 15 kJ/mol in 100 K, and these rates give no reliable activation energy."}, "known_errors": "These calculations missed their check against measurements, in every method. On 31 measured rates of molecules in water, ωB97M-V's barriers are 13 kJ/mol (17%) off on average, which is over a hundredfold in rate. It orders 49 of 53 clearly different pairs of molecules' rates rightly, but its differences are about as far off as the measured ones are large. Against 19 etch rates of Si, Ge and their compounds, each taken as one site's barrier, it's 27 kJ/mol (30%) off, and orders only 16 of 21 clear pairs rightly, so it doesn't predict selectivities. Its 22 activation energies are 30 kJ/mol (51%) too low on average. No molecule tested an oxidation, fluoride's attack on Si, or any bond of Si or Ge but Si–O, and nothing tested HfO₂, ZrO₂, a low-k film or any III–V compound but AlN. For Si–N bonds, ωB97M-V's barriers are 38 kJ/mol (40%) too low on average against six etch rates of silicon nitride, and they wrongly make it faster than silica in dilute HF. Water's own path also runs in such a bath, so a barrier above water's doesn't mean that this etchant slows the step. In our own tests, three new searches in place of the one, with an earlier and less thorough way of following them up, moved 102 barriers by 4 kJ/mol (6%) on average, 13 of them by over 10, and by at most 26. Converging and vibrating the structures again in a triple-zeta basis on every atom moved 21 smaller cases' barriers by 1.2 kJ/mol (1.4%) on average, and by at most 4. The forces leave out the grid's response. Adding it, on a finer grid, moved 34 structures' free energies by 0.3 kJ/mol on average (0.4% of a typical barrier), and by at most 3.", "separate_reactants": {"about": "The zero of every level is the cluster alone at 1 mol/L, and the etchant together with its waters at 1 mol/L, each in the continuum. The etchant's waters are arranged as in a further search, for forms with fewer hydrogen bonds, whose softer vibrations lower the free energy. ", "cluster": {"centre": "Si2", "centre's_charge": 2.09, "centre's_neighbours": [{"atoms": "Si2–N5", "group": "NH(Si), which leaves", "length_ang": 1.665, "bond_order": 0.86, "charge": -1.22, "hydrogen_bonds_accepted": 0}, {"atoms": "Si2–F1", "group": "F", "length_ang": 1.595, "bond_order": 0.65, "charge": -0.57, "hydrogen_bonds_accepted": 0, "angle_from_the_leaving_atom": 115}, {"atoms": "Si2–F3", "group": "F", "length_ang": 1.59, "bond_order": 0.65, "charge": -0.57, "hydrogen_bonds_accepted": 0, "angle_from_the_leaving_atom": 111}, {"atoms": "Si2–F4", "group": "F", "length_ang": 1.592, "bond_order": 0.65, "charge": -0.57, "hydrogen_bonds_accepted": 0, "angle_from_the_leaving_atom": 113}], "highest_filled_eV": -10.574, "lowest_empty_eV": 0.729, "imaginary_modes_counted_as_real_per_cm": ["52i"]}, "etchant_with_its_waters": {"molecules": "F⁻ + 4 H₂O", "highest_filled_eV": -11.175, "imaginary_modes_counted_as_real_per_cm": ["52i", "10i"]}}, "mechanism": "associative: the centre takes a new group, and the bond breaks afterwards", "lowest_path_found": [{"point": "the reactants' complex", "molecules": "Si₂H₄NF₃ + F⁻ + 4 H₂O", "free_energy_at_25_C_kJ_per_mol": {"ωB97M-V": 34.7, "PBE0-D3(BJ)": 32.0, "r²SCAN-D4": 28.4, "LC-ωPBE-D3(BJ)": 38.0, "CCSD(T)": 37.8, "ωB97M-V in C-PCM": 35.0}, "energy_without_thermal_terms_by_ωB97M-V_kJ_per_mol": -36.4, "centre": "Si2", "centre's_charge": 2.07, "centre's_neighbours": [{"atoms": "Si2–N5", "group": "NH(Si), which leaves", "length_ang": 1.657, "bond_order": 0.88, "charge": -1.24, "hydrogen_bonds_accepted": 0}, {"atoms": "Si2–F1", "group": "F", "length_ang": 1.594, "bond_order": 0.65, "charge": -0.57, "hydrogen_bonds_accepted": 0, "angle_from_the_leaving_atom": 112}, {"atoms": "Si2–F3", "group": "F", "length_ang": 1.596, "bond_order": 0.65, "charge": -0.57, "hydrogen_bonds_accepted": 0, "angle_from_the_leaving_atom": 114}, {"atoms": "Si2–F4", "group": "F", "length_ang": 1.597, "bond_order": 0.65, "charge": -0.57, "hydrogen_bonds_accepted": 0, "angle_from_the_leaving_atom": 116}]}, {"point": "saddle 1", "what": "Between the two ends of its descents, Si2–F8 forms.", "unstable_mode_per_cm": "34i", "that_mode_mostly_changes": ["Si2–F8"], "free_energy_at_25_C_kJ_per_mol": {"ωB97M-V": 38.9, "PBE0-D3(BJ)": 40.7, "r²SCAN-D4": 33.3, "LC-ωPBE-D3(BJ)": 44.2, "CCSD(T)": 43.0, "ωB97M-V in C-PCM": 38.9}, "energy_without_thermal_terms_by_ωB97M-V_kJ_per_mol": -32.8, "centre": "Si2", "centre's_charge": 2.06, "centre's_neighbours": [{"atoms": "Si2–N5", "group": "NH(Si), which leaves", "length_ang": 1.662, "bond_order": 0.86, "charge": -1.22, "hydrogen_bonds_accepted": 0}, {"atoms": "Si2–F1", "group": "F", "length_ang": 1.595, "bond_order": 0.65, "charge": -0.57, "hydrogen_bonds_accepted": 0, "angle_from_the_leaving_atom": 116}, {"atoms": "Si2–F3", "group": "F", "length_ang": 1.595, "bond_order": 0.65, "charge": -0.57, "hydrogen_bonds_accepted": 0, "angle_from_the_leaving_atom": 116}, {"atoms": "Si2–F4", "group": "F", "length_ang": 1.597, "bond_order": 0.64, "charge": -0.58, "hydrogen_bonds_accepted": 0, "angle_from_the_leaving_atom": 110}, {"atoms": "Si2–F8", "group": "F", "length_ang": 3.002, "bond_order": 0.04, "charge": -0.68, "hydrogen_bonds_accepted": 4, "angle_from_the_leaving_atom": 65}], "other_imaginary_modes_counted_as_real_per_cm": ["55i"]}, {"point": "intermediate 1", "what": "an adduct", "molecules": "Si₂H₄NF₄⁻ + 4 H₂O", "free_energy_at_25_C_kJ_per_mol": {"ωB97M-V": -16.2, "PBE0-D3(BJ)": -13.3, "r²SCAN-D4": -20.8, "LC-ωPBE-D3(BJ)": -8.3, "CCSD(T)": -10.5, "ωB97M-V in C-PCM": -22.4}, "energy_without_thermal_terms_by_ωB97M-V_kJ_per_mol": -105.9, "centre": "Si2", "centre's_charge": 2.0, "centre's_neighbours": [{"atoms": "Si2–N5", "group": "NH(Si), which leaves", "length_ang": 1.727, "bond_order": 0.75, "charge": -1.19, "hydrogen_bonds_accepted": 1}, {"atoms": "Si2–F1", "group": "F", "length_ang": 1.648, "bond_order": 0.58, "charge": -0.59, "hydrogen_bonds_accepted": 1, "angle_from_the_leaving_atom": 123}, {"atoms": "Si2–F3", "group": "F", "length_ang": 1.714, "bond_order": 0.49, "charge": -0.62, "hydrogen_bonds_accepted": 1, "angle_from_the_leaving_atom": 92}, {"atoms": "Si2–F4", "group": "F", "length_ang": 1.638, "bond_order": 0.6, "charge": -0.6, "hydrogen_bonds_accepted": 0, "angle_from_the_leaving_atom": 124}, {"atoms": "Si2–F8", "group": "F", "length_ang": 1.7, "bond_order": 0.5, "charge": -0.64, "hydrogen_bonds_accepted": 0, "angle_from_the_leaving_atom": 91}]}, {"point": "saddle 2", "what": "Between the two ends of its descents, Si2–O11 forms.", "unstable_mode_per_cm": "88i", "that_mode_mostly_changes": ["Si2–O11"], "free_energy_at_25_C_kJ_per_mol": {"ωB97M-V": 11.3, "PBE0-D3(BJ)": 23.5, "r²SCAN-D4": 11.0, "LC-ωPBE-D3(BJ)": 24.1, "CCSD(T)": 20.0, "ωB97M-V in C-PCM": 4.3}, "energy_without_thermal_terms_by_ωB97M-V_kJ_per_mol": -72.7, "centre": "Si2", "centre's_charge": 1.97, "centre's_neighbours": [{"atoms": "Si2–N5", "group": "NH(Si), which leaves", "length_ang": 1.741, "bond_order": 0.73, "charge": -1.2, "hydrogen_bonds_accepted": 0}, {"atoms": "Si2–F1", "group": "F", "length_ang": 1.684, "bond_order": 0.54, "charge": -0.59, "hydrogen_bonds_accepted": 1, "angle_from_the_leaving_atom": 156}, {"atoms": "Si2–F3", "group": "F", "length_ang": 1.691, "bond_order": 0.51, "charge": -0.63, "hydrogen_bonds_accepted": 0, "angle_from_the_leaving_atom": 90}, {"atoms": "Si2–F4", "group": "F", "length_ang": 1.651, "bond_order": 0.56, "charge": -0.62, "hydrogen_bonds_accepted": 0, "angle_from_the_leaving_atom": 107}, {"atoms": "Si2–F8", "group": "F", "length_ang": 1.709, "bond_order": 0.5, "charge": -0.61, "hydrogen_bonds_accepted": 1, "angle_from_the_leaving_atom": 91}, {"atoms": "Si2–O11", "group": "OH₂", "length_ang": 2.599, "bond_order": 0.12, "charge": -0.78, "hydrogen_bonds_accepted": 0, "angle_from_the_leaving_atom": 81}]}, {"point": "intermediate 2", "what": "an adduct", "molecules": "Si₂H₆NOF₄⁻ + 3 H₂O", "free_energy_at_25_C_kJ_per_mol": {"ωB97M-V": 9.1, "PBE0-D3(BJ)": 17.7, "r²SCAN-D4": 3.6, "LC-ωPBE-D3(BJ)": 16.8, "CCSD(T)": 20.7, "ωB97M-V in C-PCM": 1.1}, "energy_without_thermal_terms_by_ωB97M-V_kJ_per_mol": -84.6, "centre": "Si2", "centre's_charge": 1.94, "centre's_neighbours": [{"atoms": "Si2–N5", "group": "NH(Si), which leaves", "length_ang": 1.817, "bond_order": 0.61, "charge": -1.17, "hydrogen_bonds_accepted": 1}, {"atoms": "Si2–F1", "group": "F", "length_ang": 1.703, "bond_order": 0.49, "charge": -0.64, "hydrogen_bonds_accepted": 0, "angle_from_the_leaving_atom": 91}, {"atoms": "Si2–F3", "group": "F", "length_ang": 1.696, "bond_order": 0.52, "charge": -0.65, "hydrogen_bonds_accepted": 0, "angle_from_the_leaving_atom": 96}, {"atoms": "Si2–F4", "group": "F", "length_ang": 1.729, "bond_order": 0.47, "charge": -0.62, "hydrogen_bonds_accepted": 1, "angle_from_the_leaving_atom": 90}, {"atoms": "Si2–O7", "group": "OH₂", "length_ang": 1.94, "bond_order": 0.38, "charge": -0.71, "hydrogen_bonds_accepted": 0, "angle_from_the_leaving_atom": 90}, {"atoms": "Si2–F8", "group": "F", "length_ang": 1.699, "bond_order": 0.52, "charge": -0.65, "hydrogen_bonds_accepted": 0, "angle_from_the_leaving_atom": 174}]}, {"point": "saddle 3", "what": "Between the two ends of its descents, H17 moves from O11 to O10 and H21 moves from O10 to N5.", "unstable_mode_per_cm": "1089i", "that_mode_mostly_changes": ["N5–H21", "O10–H21"], "free_energy_at_25_C_kJ_per_mol": {"ωB97M-V": 25.6, "PBE0-D3(BJ)": 24.9, "r²SCAN-D4": 8.3, "LC-ωPBE-D3(BJ)": 27.0, "CCSD(T)": 38.9, "ωB97M-V in C-PCM": 14.9}, "energy_without_thermal_terms_by_ωB97M-V_kJ_per_mol": -61.8, "centre": "Si2", "centre's_charge": 1.95, "centre's_neighbours": [{"atoms": "Si2–N5", "group": "NH(Si), which leaves", "length_ang": 1.886, "bond_order": 0.52, "charge": -1.07, "hydrogen_bonds_accepted": 1}, {"atoms": "Si2–F1", "group": "F", "length_ang": 1.691, "bond_order": 0.53, "charge": -0.64, "hydrogen_bonds_accepted": 0, "angle_from_the_leaving_atom": 175}, {"atoms": "Si2–F3", "group": "F", "length_ang": 1.701, "bond_order": 0.49, "charge": -0.64, "hydrogen_bonds_accepted": 0, "angle_from_the_leaving_atom": 89}, {"atoms": "Si2–F4", "group": "F", "length_ang": 1.69, "bond_order": 0.52, "charge": -0.64, "hydrogen_bonds_accepted": 0, "angle_from_the_leaving_atom": 93}, {"atoms": "Si2–F8", "group": "F", "length_ang": 1.698, "bond_order": 0.51, "charge": -0.65, "hydrogen_bonds_accepted": 0, "angle_from_the_leaving_atom": 89}, {"atoms": "Si2–O11", "group": "OH₂", "length_ang": 1.904, "bond_order": 0.4, "charge": -0.72, "hydrogen_bonds_accepted": 0, "angle_from_the_leaving_atom": 90}], "other_changing_bonds": [{"atoms": "N5–H21", "length_ang": 1.292, "bond_order": 0.43}, {"atoms": "O10–H21", "length_ang": 1.227, "bond_order": 0.42}]}, {"point": "intermediate 3", "what": "an adduct", "molecules": "Si₂H₆NOF₄⁻ + 3 H₂O", "free_energy_at_25_C_kJ_per_mol": {"ωB97M-V": -40.4, "PBE0-D3(BJ)": -30.3, "r²SCAN-D4": -41.9, "LC-ωPBE-D3(BJ)": -35.0, "CCSD(T)": -29.6, "ωB97M-V in C-PCM": -46.3}, "energy_without_thermal_terms_by_ωB97M-V_kJ_per_mol": -134.3, "centre": "Si2", "centre's_charge": 1.96, "centre's_neighbours": [{"atoms": "Si2–N5", "group": "NH₂(Si), which leaves", "length_ang": 1.991, "bond_order": 0.41, "charge": -0.94, "hydrogen_bonds_accepted": 0}, {"atoms": "Si2–F1", "group": "F", "length_ang": 1.71, "bond_order": 0.48, "charge": -0.62, "hydrogen_bonds_accepted": 1, "angle_from_the_leaving_atom": 88}, {"atoms": "Si2–F3", "group": "F", "length_ang": 1.693, "bond_order": 0.53, "charge": -0.65, "hydrogen_bonds_accepted": 0, "angle_from_the_leaving_atom": 176}, {"atoms": "Si2–F4", "group": "F", "length_ang": 1.712, "bond_order": 0.48, "charge": -0.64, "hydrogen_bonds_accepted": 0, "angle_from_the_leaving_atom": 88}, {"atoms": "Si2–F8", "group": "F", "length_ang": 1.707, "bond_order": 0.51, "charge": -0.65, "hydrogen_bonds_accepted": 0, "angle_from_the_leaving_atom": 86}, {"atoms": "Si2–O11", "group": "OH", "length_ang": 1.743, "bond_order": 0.57, "charge": -0.9, "hydrogen_bonds_accepted": 1, "angle_from_the_leaving_atom": 90}]}, {"point": "saddle 4", "what": "Between the two ends of its descents, Si2–F8 breaks.", "unstable_mode_per_cm": "99i", "that_mode_mostly_changes": ["Si2–F8"], "free_energy_at_25_C_kJ_per_mol": {"ωB97M-V": 32.2, "PBE0-D3(BJ)": 36.7, "r²SCAN-D4": 23.9, "LC-ωPBE-D3(BJ)": 36.4, "CCSD(T)": 45.5, "ωB97M-V in C-PCM": 26.7}, "energy_without_thermal_terms_by_ωB97M-V_kJ_per_mol": -58.7, "centre": "Si2", "centre's_charge": 1.97, "centre's_neighbours": [{"atoms": "Si2–N5", "group": "NH₂(Si), which leaves", "length_ang": 1.953, "bond_order": 0.45, "charge": -0.95, "hydrogen_bonds_accepted": 0}, {"atoms": "Si2–F1", "group": "F", "length_ang": 1.655, "bond_order": 0.56, "charge": -0.6, "hydrogen_bonds_accepted": 0, "angle_from_the_leaving_atom": 85}, {"atoms": "Si2–F3", "group": "F", "length_ang": 1.672, "bond_order": 0.56, "charge": -0.62, "hydrogen_bonds_accepted": 0, "angle_from_the_leaving_atom": 171}, {"atoms": "Si2–F4", "group": "F", "length_ang": 1.641, "bond_order": 0.57, "charge": -0.61, "hydrogen_bonds_accepted": 0, "angle_from_the_leaving_atom": 92}, {"atoms": "Si2–O7", "group": "OH", "length_ang": 1.653, "bond_order": 0.74, "charge": -0.94, "hydrogen_bonds_accepted": 0, "angle_from_the_leaving_atom": 87}, {"atoms": "Si2–F8", "group": "F", "length_ang": 2.77, "bond_order": 0.08, "charge": -0.71, "hydrogen_bonds_accepted": 2, "angle_from_the_leaving_atom": 87}]}, {"point": "intermediate 4", "what": "an adduct", "molecules": "Si₂H₆NOF₃ + F⁻ + 3 H₂O", "free_energy_at_25_C_kJ_per_mol": {"ωB97M-V": -1.3, "PBE0-D3(BJ)": -3.2, "r²SCAN-D4": -10.2, "LC-ωPBE-D3(BJ)": -0.8, "CCSD(T)": 7.5, "ωB97M-V in C-PCM": -8.8}, "energy_without_thermal_terms_by_ωB97M-V_kJ_per_mol": -85.3, "centre": "Si2", "centre's_charge": 1.99, "centre's_neighbours": [{"atoms": "Si2–N5", "group": "NH₂(Si), which leaves", "length_ang": 1.96, "bond_order": 0.45, "charge": -0.96, "hydrogen_bonds_accepted": 0}, {"atoms": "Si2–F1", "group": "F", "length_ang": 1.645, "bond_order": 0.57, "charge": -0.6, "hydrogen_bonds_accepted": 0, "angle_from_the_leaving_atom": 86}, {"atoms": "Si2–F3", "group": "F", "length_ang": 1.64, "bond_order": 0.58, "charge": -0.6, "hydrogen_bonds_accepted": 0, "angle_from_the_leaving_atom": 86}, {"atoms": "Si2–F4", "group": "F", "length_ang": 1.678, "bond_order": 0.54, "charge": -0.64, "hydrogen_bonds_accepted": 0, "angle_from_the_leaving_atom": 173}, {"atoms": "Si2–O11", "group": "OH", "length_ang": 1.627, "bond_order": 0.8, "charge": -0.95, "hydrogen_bonds_accepted": 0, "angle_from_the_leaving_atom": 94}]}, {"point": "saddle 5", "what": "Between the two ends of its descents, Si2–O7 forms.", "unstable_mode_per_cm": "94i", "that_mode_mostly_changes": ["Si2–O7"], "free_energy_at_25_C_kJ_per_mol": {"ωB97M-V": 17.9, "PBE0-D3(BJ)": 23.8, "r²SCAN-D4": 12.6, "LC-ωPBE-D3(BJ)": 21.0, "CCSD(T)": 27.8, "ωB97M-V in C-PCM": 17.7}, "energy_without_thermal_terms_by_ωB97M-V_kJ_per_mol": -72.0, "centre": "Si2", "centre's_charge": 1.98, "centre's_neighbours": [{"atoms": "Si2–N5", "group": "NH₂(Si), which leaves", "length_ang": 1.927, "bond_order": 0.47, "charge": -0.95, "hydrogen_bonds_accepted": 0}, {"atoms": "Si2–F1", "group": "F", "length_ang": 1.633, "bond_order": 0.58, "charge": -0.61, "hydrogen_bonds_accepted": 0, "angle_from_the_leaving_atom": 93}, {"atoms": "Si2–F3", "group": "F", "length_ang": 1.653, "bond_order": 0.56, "charge": -0.6, "hydrogen_bonds_accepted": 0, "angle_from_the_leaving_atom": 86}, {"atoms": "Si2–F4", "group": "F", "length_ang": 1.671, "bond_order": 0.56, "charge": -0.62, "hydrogen_bonds_accepted": 0, "angle_from_the_leaving_atom": 170}, {"atoms": "Si2–O7", "group": "OH₂", "length_ang": 2.867, "bond_order": 0.07, "charge": -0.82, "hydrogen_bonds_accepted": 0, "angle_from_the_leaving_atom": 85}, {"atoms": "Si2–O11", "group": "OH", "length_ang": 1.673, "bond_order": 0.7, "charge": -0.89, "hydrogen_bonds_accepted": 1, "angle_from_the_leaving_atom": 87}]}, {"point": "intermediate 5", "what": "an adduct", "molecules": "Si₂H₇NO₂F₃⁻ + HF + 2 H₂O", "free_energy_at_25_C_kJ_per_mol": {"ωB97M-V": -6.9, "PBE0-D3(BJ)": -1.8, "r²SCAN-D4": -12.2, "LC-ωPBE-D3(BJ)": -8.5, "CCSD(T)": 9.1, "ωB97M-V in C-PCM": -12.5}, "energy_without_thermal_terms_by_ωB97M-V_kJ_per_mol": -96.0, "centre": "Si2", "centre's_charge": 1.94, "centre's_neighbours": [{"atoms": "Si2–N5", "group": "NH₂(Si), which leaves", "length_ang": 1.974, "bond_order": 0.41, "charge": -0.94, "hydrogen_bonds_accepted": 0}, {"atoms": "Si2–F1", "group": "F", "length_ang": 1.7, "bond_order": 0.51, "charge": -0.65, "hydrogen_bonds_accepted": 0, "angle_from_the_leaving_atom": 87}, {"atoms": "Si2–F3", "group": "F", "length_ang": 1.691, "bond_order": 0.53, "charge": -0.64, "hydrogen_bonds_accepted": 0, "angle_from_the_leaving_atom": 179}, {"atoms": "Si2–F4", "group": "F", "length_ang": 1.704, "bond_order": 0.5, "charge": -0.65, "hydrogen_bonds_accepted": 0, "angle_from_the_leaving_atom": 87}, {"atoms": "Si2–O7", "group": "OH₂", "length_ang": 1.828, "bond_order": 0.45, "charge": -0.77, "hydrogen_bonds_accepted": 0, "angle_from_the_leaving_atom": 89}, {"atoms": "Si2–O10", "group": "OH", "length_ang": 1.73, "bond_order": 0.59, "charge": -0.91, "hydrogen_bonds_accepted": 1, "angle_from_the_leaving_atom": 87}]}, {"point": "saddle 6", "what": "Between the two ends of its descents, Si2–N5 breaks and H20 moves from O7 to F8.", "unstable_mode_per_cm": "83i", "that_mode_mostly_changes": ["Si2–N5"], "free_energy_at_25_C_kJ_per_mol": {"ωB97M-V": 3.9, "PBE0-D3(BJ)": 10.5, "r²SCAN-D4": -3.7, "LC-ωPBE-D3(BJ)": 9.3, "CCSD(T)": 17.8, "ωB97M-V in C-PCM": -1.3}, "energy_without_thermal_terms_by_ωB97M-V_kJ_per_mol": -75.0, "centre": "Si2", "centre's_charge": 1.99, "centre's_neighbours": [{"atoms": "Si2–N5", "group": "NH₂(Si), which leaves", "length_ang": 2.887, "bond_order": 0.08, "charge": -1.0, "hydrogen_bonds_accepted": 0}, {"atoms": "Si2–F1", "group": "F", "length_ang": 1.687, "bond_order": 0.52, "charge": -0.64, "hydrogen_bonds_accepted": 0, "angle_from_the_leaving_atom": 83}, {"atoms": "Si2–F3", "group": "F", "length_ang": 1.681, "bond_order": 0.52, "charge": -0.64, "hydrogen_bonds_accepted": 0, "angle_from_the_leaving_atom": 84}, {"atoms": "Si2–F4", "group": "F", "length_ang": 1.665, "bond_order": 0.56, "charge": -0.62, "hydrogen_bonds_accepted": 0, "angle_from_the_leaving_atom": 73}, {"atoms": "Si2–O7", "group": "OH", "length_ang": 1.727, "bond_order": 0.58, "charge": -0.81, "hydrogen_bonds_accepted": 1, "angle_from_the_leaving_atom": 75}, {"atoms": "Si2–O11", "group": "OH", "length_ang": 1.673, "bond_order": 0.69, "charge": -0.94, "hydrogen_bonds_accepted": 0, "angle_from_the_leaving_atom": 178}], "other_changing_bonds": [{"atoms": "O7–H20", "length_ang": 1.272, "bond_order": 0.36}, {"atoms": "F8–H20", "length_ang": 1.087, "bond_order": 0.46}]}, {"point": "the products' complex", "molecules": "SiH₂O₂F₃⁻ + SiH₆N⁺ + F⁻ + 2 H₂O", "free_energy_at_25_C_kJ_per_mol": {"ωB97M-V": -19.6, "PBE0-D3(BJ)": -18.7, "r²SCAN-D4": -30.3, "LC-ωPBE-D3(BJ)": -19.1, "CCSD(T)": -6.4, "ωB97M-V in C-PCM": -24.4}, "energy_without_thermal_terms_by_ωB97M-V_kJ_per_mol": -115.1, "centre": "Si2", "centre's_charge": 1.99, "centre's_neighbours": [{"atoms": "Si2–N5", "group": "NH₃(Si), which leaves", "length_ang": 3.774, "bond_order": 0, "charge": -0.8, "hydrogen_bonds_accepted": 0}, {"atoms": "Si2–F1", "group": "F", "length_ang": 1.646, "bond_order": 0.59, "charge": -0.61, "hydrogen_bonds_accepted": 0}, {"atoms": "Si2–F3", "group": "F", "length_ang": 1.723, "bond_order": 0.48, "charge": -0.65, "hydrogen_bonds_accepted": 0}, {"atoms": "Si2–F4", "group": "F", "length_ang": 1.701, "bond_order": 0.5, "charge": -0.66, "hydrogen_bonds_accepted": 0}, {"atoms": "Si2–O7", "group": "OH", "length_ang": 1.661, "bond_order": 0.7, "charge": -0.92, "hydrogen_bonds_accepted": 1}, {"atoms": "Si2–O10", "group": "OH", "length_ang": 1.679, "bond_order": 0.68, "charge": -0.9, "hydrogen_bonds_accepted": 1}]}], "another_path": {"mechanism": "associative: the centre takes a new group, and the bond breaks afterwards", "points": ["the reactants' complex", {"point": "saddle 7", "what": "Between the two ends of its descents, Si2–O7 forms.", "unstable_mode_per_cm": "61i", "that_mode_mostly_changes": ["Si2–O7"], "free_energy_at_25_C_kJ_per_mol": {"ωB97M-V": 40.7, "PBE0-D3(BJ)": 42.3, "r²SCAN-D4": 34.7, "LC-ωPBE-D3(BJ)": 47.0, "CCSD(T)": 47.3, "ωB97M-V in C-PCM": 37.2}, "energy_without_thermal_terms_by_ωB97M-V_kJ_per_mol": -37.0, "centre": "Si2", "centre's_charge": 2.04, "centre's_neighbours": [{"atoms": "Si2–N5", "group": "NH(Si), which leaves", "length_ang": 1.665, "bond_order": 0.87, "charge": -1.22, "hydrogen_bonds_accepted": 0}, {"atoms": "Si2–F1", "group": "F", "length_ang": 1.595, "bond_order": 0.65, "charge": -0.57, "hydrogen_bonds_accepted": 0, "angle_from_the_leaving_atom": 117}, {"atoms": "Si2–F3", "group": "F", "length_ang": 1.609, "bond_order": 0.62, "charge": -0.59, "hydrogen_bonds_accepted": 0, "angle_from_the_leaving_atom": 107}, {"atoms": "Si2–F4", "group": "F", "length_ang": 1.598, "bond_order": 0.64, "charge": -0.57, "hydrogen_bonds_accepted": 0, "angle_from_the_leaving_atom": 119}, {"atoms": "Si2–O7", "group": "OH₂", "length_ang": 2.833, "bond_order": 0.08, "charge": -0.83, "hydrogen_bonds_accepted": 0, "angle_from_the_leaving_atom": 80}]}, {"point": "intermediate 6", "what": "an adduct", "molecules": "Si₂H₆NOF₃ + F⁻ + 3 H₂O", "free_energy_at_25_C_kJ_per_mol": {"ωB97M-V": 4.5, "PBE0-D3(BJ)": 4.3, "r²SCAN-D4": -4.2, "LC-ωPBE-D3(BJ)": 5.6, "CCSD(T)": 12.7, "ωB97M-V in C-PCM": -4.4}, "energy_without_thermal_terms_by_ωB97M-V_kJ_per_mol": -66.5, "centre": "Si2", "centre's_charge": 1.97, "centre's_neighbours": [{"atoms": "Si2–N5", "group": "NH(Si), which leaves", "length_ang": 1.718, "bond_order": 0.77, "charge": -1.2, "hydrogen_bonds_accepted": 0}, {"atoms": "Si2–F1", "group": "F", "length_ang": 1.645, "bond_order": 0.59, "charge": -0.61, "hydrogen_bonds_accepted": 0, "angle_from_the_leaving_atom": 121}, {"atoms": "Si2–F3", "group": "F", "length_ang": 1.696, "bond_order": 0.51, "charge": -0.65, "hydrogen_bonds_accepted": 0, "angle_from_the_leaving_atom": 93}, {"atoms": "Si2–F4", "group": "F", "length_ang": 1.712, "bond_order": 0.48, "charge": -0.65, "hydrogen_bonds_accepted": 0, "angle_from_the_leaving_atom": 91}, {"atoms": "Si2–O7", "group": "OH₂", "length_ang": 1.709, "bond_order": 0.59, "charge": -0.77, "hydrogen_bonds_accepted": 0, "angle_from_the_leaving_atom": 125}]}, {"point": "saddle 8", "what": "Between the two ends of its descents, H16 moves from O7 to O11, H20 moves from O10 to F8 and H22 moves from O11 to O10.", "unstable_mode_per_cm": "551i", "that_mode_mostly_changes": ["O10–H22", "O11–H22"], "free_energy_at_25_C_kJ_per_mol": {"ωB97M-V": 28.5, "PBE0-D3(BJ)": 23.7, "r²SCAN-D4": 11.8, "LC-ωPBE-D3(BJ)": 26.6, "CCSD(T)": 43.6, "ωB97M-V in C-PCM": 26.6}, "energy_without_thermal_terms_by_ωB97M-V_kJ_per_mol": -43.4, "centre": "Si2", "centre's_charge": 1.95, "centre's_neighbours": [{"atoms": "Si2–N5", "group": "NH(Si), which leaves", "length_ang": 1.727, "bond_order": 0.76, "charge": -1.2, "hydrogen_bonds_accepted": 0}, {"atoms": "Si2–F1", "group": "F", "length_ang": 1.653, "bond_order": 0.57, "charge": -0.61, "hydrogen_bonds_accepted": 0, "angle_from_the_leaving_atom": 120}, {"atoms": "Si2–F3", "group": "F", "length_ang": 1.715, "bond_order": 0.49, "charge": -0.66, "hydrogen_bonds_accepted": 0, "angle_from_the_leaving_atom": 92}, {"atoms": "Si2–F4", "group": "F", "length_ang": 1.723, "bond_order": 0.47, "charge": -0.65, "hydrogen_bonds_accepted": 0, "angle_from_the_leaving_atom": 90}, {"atoms": "Si2–O7", "group": "OH", "length_ang": 1.678, "bond_order": 0.67, "charge": -0.87, "hydrogen_bonds_accepted": 1, "angle_from_the_leaving_atom": 125}], "other_changing_bonds": [{"atoms": "O7–H16", "length_ang": 1.494, "bond_order": 0.2}, {"atoms": "F8–H20", "length_ang": 1.437, "bond_order": 0.2}, {"atoms": "O10–H20", "length_ang": 1.036, "bond_order": 0.64}, {"atoms": "O10–H22", "length_ang": 1.263, "bond_order": 0.37}, {"atoms": "O11–H16", "length_ang": 1.039, "bond_order": 0.63}, {"atoms": "O11–H22", "length_ang": 1.165, "bond_order": 0.47}], "other_imaginary_modes_counted_as_real_per_cm": ["7i"]}, {"point": "intermediate 7", "what": "an adduct", "molecules": "Si₂H₅NOF₃⁻ + HF + 3 H₂O", "free_energy_at_25_C_kJ_per_mol": {"ωB97M-V": 6.0, "PBE0-D3(BJ)": 4.1, "r²SCAN-D4": -3.0, "LC-ωPBE-D3(BJ)": 7.8, "CCSD(T)": 17.0, "ωB97M-V in C-PCM": -4.5}, "energy_without_thermal_terms_by_ωB97M-V_kJ_per_mol": -82.1, "centre": "Si2", "centre's_charge": 1.95, "centre's_neighbours": [{"atoms": "Si2–N5", "group": "NH(Si), which leaves", "length_ang": 1.748, "bond_order": 0.71, "charge": -1.18, "hydrogen_bonds_accepted": 1}, {"atoms": "Si2–F1", "group": "F", "length_ang": 1.65, "bond_order": 0.58, "charge": -0.61, "hydrogen_bonds_accepted": 0, "angle_from_the_leaving_atom": 120}, {"atoms": "Si2–F3", "group": "F", "length_ang": 1.714, "bond_order": 0.49, "charge": -0.66, "hydrogen_bonds_accepted": 0, "angle_from_the_leaving_atom": 91}, {"atoms": "Si2–F4", "group": "F", "length_ang": 1.72, "bond_order": 0.47, "charge": -0.65, "hydrogen_bonds_accepted": 0, "angle_from_the_leaving_atom": 89}, {"atoms": "Si2–O9", "group": "OH", "length_ang": 1.672, "bond_order": 0.7, "charge": -0.9, "hydrogen_bonds_accepted": 1, "angle_from_the_leaving_atom": 123}]}, {"point": "saddle 9", "what": "Between the two ends of its descents, H12 moves from F8 to N5.", "unstable_mode_per_cm": "470i", "that_mode_mostly_changes": ["F8–H12", "N5–H12"], "free_energy_at_25_C_kJ_per_mol": {"ωB97M-V": 16.7, "PBE0-D3(BJ)": 13.0, "r²SCAN-D4": 4.6, "LC-ωPBE-D3(BJ)": 17.0, "CCSD(T)": 27.6, "ωB97M-V in C-PCM": 6.3}, "energy_without_thermal_terms_by_ωB97M-V_kJ_per_mol": -66.3, "centre": "Si2", "centre's_charge": 1.98, "centre's_neighbours": [{"atoms": "Si2–N5", "group": "NH₂(Si), which leaves", "length_ang": 1.811, "bond_order": 0.59, "charge": -1.06, "hydrogen_bonds_accepted": 0}, {"atoms": "Si2–F1", "group": "F", "length_ang": 1.702, "bond_order": 0.51, "charge": -0.65, "hydrogen_bonds_accepted": 0, "angle_from_the_leaving_atom": 89}, {"atoms": "Si2–F3", "group": "F", "length_ang": 1.64, "bond_order": 0.6, "charge": -0.6, "hydrogen_bonds_accepted": 0, "angle_from_the_leaving_atom": 117}, {"atoms": "Si2–F4", "group": "F", "length_ang": 1.705, "bond_order": 0.49, "charge": -0.64, "hydrogen_bonds_accepted": 0, "angle_from_the_leaving_atom": 88}, {"atoms": "Si2–O11", "group": "OH", "length_ang": 1.654, "bond_order": 0.74, "charge": -0.9, "hydrogen_bonds_accepted": 1, "angle_from_the_leaving_atom": 123}], "other_changing_bonds": [{"atoms": "N5–H12", "length_ang": 1.252, "bond_order": 0.46}, {"atoms": "F8–H12", "length_ang": 1.193, "bond_order": 0.36}]}, "intermediate 4", "saddle 5", "intermediate 5", "saddle 6", "the products' complex"], "barrier_at_25_C_kJ_per_mol": {"ωB97M-V": 40.7, "PBE0-D3(BJ)": 42.3, "r²SCAN-D4": 34.7, "LC-ωPBE-D3(BJ)": 47.0, "CCSD(T)": 47.3, "ωB97M-V in C-PCM": 37.2}}, "net_reaction": {"about": "That bond's reaction with the neutral reagent, between separate molecules in the continuum with no explicit water, each at 1 mol/L but for water, which is pure. Against eight measured equilibria, ωB97M-V's net reactions are 28 kJ/mol (109%) too favourable for the four in which HF replaces a borate's OH, and 6 (47%) off on average for the rest.", "smiles": "F[Si](F)(F)N[SiH3] + O >> N[SiH3] + O[Si](F)(F)F", "free_energy_at_25_C_kJ_per_mol": {"ωB97M-V": -30.4, "PBE0-D3(BJ)": -28.5, "r²SCAN-D4": -34.3, "LC-ωPBE-D3(BJ)": -26.5, "CCSD(T)": -30.7, "ωB97M-V in C-PCM": -35.9}, "energy_without_thermal_terms_by_ωB97M-V_kJ_per_mol": -14.7}, "other_saddles_or_held_points": {"about": "These are the structures' own B3LYP-D4 energies, with no thermal terms, above the reactants' complex. None is on the paths above.", "list": [{"between": ["the products' complex", "an adduct"], "is_a_saddle": true, "energy_kJ_per_mol": -24.3, "changing_bonds_ang": ["Si–N 2.98"]}, {"between": ["intermediate 4", "an adduct"], "is_a_saddle": true, "energy_kJ_per_mol": -17.9, "changing_bonds_ang": ["Si–O 2.63"]}, {"between": ["intermediate 5", "an adduct"], "is_a_saddle": true, "energy_kJ_per_mol": -12.1, "changing_bonds_ang": ["F–H 2.36"]}, {"between": ["the reactants' complex", "intermediate 7"], "is_a_saddle": true, "energy_kJ_per_mol": 5.0, "changing_bonds_ang": ["Si–O 2.87"]}]}, "starts_in_the_search": 8704, "doubts": ["Some of these results are doubtful; see the notes after them."], "series": ["Si–NHSiH₃, with NH₂ or F on the centre, in which what changes is the number of F groups on the centre", "Si–NHSiH₃, with OH or F on the centre, in which what changes is the number of F groups on the centre", "SiF–NHSiH₃, with F or NHSiH₃ on the centre, in which what changes is the number of NHSiH₃ groups on the centre", "SiF₃ bound to N, in which what changes is the group that leaves", "SiF₃ bound to SiH₃ through a bridge, in which what changes is the bridge", "SiF₃–NHSiH₃ with each etchant"], "structures_ang": {"the separate cluster": ["F -2.493 -0.786 0.443", "Si -0.960 -1.150 0.191", "F -0.866 -1.523 -1.352", "F -0.737 -2.488 1.025", "N 0.131 0.044 0.590", "Si 0.981 1.204 -0.412", "H 0.312 0.137 1.595", "H 0.671 2.580 0.040", "H 0.517 0.998 -1.800", "H 2.444 0.985 -0.320"], "the reactants' complex": ["F 2.029 -3.029 -0.234", "Si 0.937 -1.905 -0.527", "F -0.477 -2.646 -0.543", "F 1.161 -1.493 -2.053", "N 1.027 -0.666 0.570", "Si 2.246 -0.252 1.745", "O -2.031 -0.266 -2.929", "F -1.044 1.123 0.415", "O -2.872 -0.626 -0.250", "O -0.367 2.352 2.629", "O -0.221 1.699 -2.003", "H -2.196 0.034 0.062", "H 1.738 -0.431 3.127", "H 3.410 -1.140 1.529", "H 2.650 1.163 1.571", "H -1.354 0.417 -2.730", "H -2.402 -0.469 -2.043", "H -2.521 -1.486 0.023", "H 0.224 0.006 0.531", "H 0.484 2.773 2.441", "H -0.622 1.908 1.778", "H 0.701 1.406 -2.043", "H -0.502 1.528 -1.064"], "saddle 1": ["F 1.065 1.610 0.048", "Si 0.787 0.878 -1.341", "F -0.655 1.394 -1.787", "F 1.800 1.558 -2.371", "N 0.997 -0.771 -1.343", "Si 2.044 -1.841 -2.229", "O -0.018 1.856 3.424", "F -1.041 -0.623 0.507", "O 0.690 -0.768 2.526", "O -1.923 1.617 1.464", "O -2.704 -1.328 -1.386", "H 0.340 -1.199 -0.672", "H 2.879 -1.018 -3.131", "H 2.910 -2.607 -1.300", "H 1.245 -2.806 -3.024", "H 0.603 2.544 3.142", "H -0.728 1.856 2.733", "H 0.566 0.121 2.919", "H 0.059 -0.767 1.765", "H -1.636 0.741 1.080", "H -2.811 1.464 1.818", "H -2.074 -1.054 -0.667", "H -2.392 -0.857 -2.172"], "intermediate 1": ["F 2.056 -0.926 -0.997", "Si 0.527 -1.306 -1.481", "F 0.292 -2.125 0.006", "F 0.438 -2.744 -2.261", "N -0.832 -0.282 -1.190", "Si -1.649 0.698 -2.376", "O -1.168 0.948 2.743", "F 0.823 -0.524 -2.961", "O 2.536 0.469 1.480", "O 0.283 1.886 0.595", "O 0.608 -1.199 2.609", "H -1.398 -0.536 -0.379", "H -0.835 1.869 -2.779", "H -2.027 -0.052 -3.600", "H -2.893 1.191 -1.730", "H -2.069 0.750 2.447", "H -0.729 1.371 1.963", "H 1.941 -0.133 1.989", "H 2.646 0.007 0.631", "H -0.035 1.229 -0.057", "H 1.139 1.507 0.906", "H 0.437 -1.589 1.729", "H -0.089 -0.509 2.712"], "saddle 2": ["F 1.119 0.820 0.846", "Si 0.460 -0.703 1.130", "F 1.861 -1.362 0.449", "F 0.953 -0.849 2.698", "N -0.419 -2.154 0.739", "Si 0.195 -3.589 0.018", "O -0.769 2.564 -1.608", "F -0.999 0.102 1.511", "O -1.678 2.699 1.019", "O 1.979 2.670 -0.996", "O -0.174 -0.148 -1.329", "H -1.420 -2.139 0.926", "H 0.710 -3.401 -1.366", "H 1.290 -4.224 0.801", "H -0.928 -4.564 -0.056", "H -1.147 2.700 -0.708", "H -0.475 0.781 -1.466", "H -2.637 2.766 1.140", "H -1.456 1.772 1.251", "H 0.189 2.750 -1.495", "H 1.793 1.947 -0.364", "H 2.520 2.260 -1.689", "H -0.963 -0.696 -1.451"], "intermediate 2": ["F 0.904 -0.508 2.205", "Si 0.602 0.501 0.868", "F 1.803 1.609 1.318", "F 0.173 1.458 -0.508", "N 1.685 -0.518 -0.176", "Si 2.787 -1.679 0.477", "O -0.898 -0.656 0.446", "F -0.555 1.350 1.778", "O -2.176 2.739 -0.822", "O -3.273 0.545 0.386", "O -0.069 -1.900 -1.805", "H 2.114 0.046 -0.912", "H 3.670 -2.142 -0.630", "H 3.685 -1.185 1.559", "H 2.065 -2.866 1.001", "H -2.202 3.541 -0.278", "H -1.800 -0.218 0.442", "H -0.805 -1.143 -0.411", "H -1.276 2.367 -0.686", "H -3.890 0.107 -0.220", "H -3.013 1.387 -0.066", "H 0.698 -1.440 -1.351", "H -0.229 -1.392 -2.614"], "saddle 3": ["F 2.960 0.425 0.088", "Si 1.550 -0.426 0.473", "F 1.983 -1.673 -0.600", "F 2.301 -1.196 1.777", "N -0.089 -1.305 0.782", "Si -0.222 -3.029 0.443", "O 0.675 3.122 -0.980", "F 1.020 0.855 1.453", "O -1.969 2.683 -0.462", "O -1.718 0.012 -0.595", "O 0.775 0.465 -1.020", "H -0.363 -1.119 1.752", "H 0.904 -3.829 0.975", "H -1.471 -3.510 1.091", "H -0.349 -3.234 -1.017", "H -0.287 3.084 -0.735", "H -0.231 0.329 -1.059", "H -1.956 1.685 -0.485", "H -2.276 2.914 0.427", "H 1.117 3.524 -0.216", "H -1.012 -0.698 0.113", "H -2.228 -0.540 -1.206", "H 0.885 1.460 -0.996"], "intermediate 3": ["F -1.662 -1.123 0.292", "Si -0.270 -1.783 -0.453", "F -1.183 -2.952 -1.269", "F 1.189 -2.368 -1.132", "N 0.818 -0.490 0.600", "Si 2.517 -0.225 0.088", "O -0.370 2.269 0.835", "F -0.071 -2.839 0.873", "O -1.446 1.850 -1.609", "O -1.936 0.590 2.450", "O -0.426 -0.596 -1.720", "H 0.341 0.426 0.627", "H 3.313 -1.424 0.409", "H 3.030 0.927 0.868", "H 2.544 0.111 -1.347", "H 0.204 3.049 0.856", "H 0.203 -0.726 -2.442", "H -1.402 1.303 2.042", "H -2.410 1.766 -1.571", "H -0.781 2.247 -0.068", "H 0.805 -0.814 1.575", "H -1.906 -0.109 1.768", "H -1.102 0.912 -1.673"], "saddle 4": ["F -1.144 -0.939 -1.465", "Si -0.897 -0.846 0.169", "F -2.307 0.039 0.317", "F -1.527 -2.267 0.694", "N 0.827 -1.682 -0.210", "Si 0.950 -2.845 -1.580", "O -0.146 -0.109 1.445", "F 0.110 1.462 -0.986", "O 2.473 0.593 -0.887", "O -1.288 2.093 2.634", "O -0.890 3.398 0.296", "H 1.509 -0.908 -0.379", "H 1.067 -2.064 -2.826", "H -0.234 -3.724 -1.579", "H 2.177 -3.644 -1.360", "H -0.503 2.631 -0.242", "H -0.636 0.627 1.883", "H 1.563 1.032 -0.923", "H 2.911 0.973 -0.111", "H -2.238 2.001 2.803", "H -1.224 2.641 1.806", "H -1.703 3.650 -0.165", "H 1.148 -2.113 0.665"], "intermediate 4": ["F 0.353 -0.662 2.967", "Si 0.111 -1.479 1.560", "F 1.422 -2.163 0.851", "F -0.167 -2.890 2.424", "N 0.659 0.175 0.662", "Si 2.131 1.017 1.260", "O -1.550 2.139 0.665", "F -2.466 0.152 -0.702", "O 1.145 -0.465 -2.125", "O -1.374 0.041 -3.021", "O -1.349 -1.525 0.844", "H 0.786 -0.047 -0.349", "H 2.688 1.806 0.139", "H 1.720 1.908 2.363", "H 3.110 0.012 1.717", "H -1.308 2.864 0.069", "H 1.303 -1.420 -2.165", "H 0.242 -0.338 -2.516", "H -0.118 0.865 0.699", "H -1.844 0.073 -2.136", "H -1.986 1.455 0.084", "H -1.789 -0.687 -3.507", "H -1.720 -0.830 0.219"], "saddle 5": ["F 1.874 -2.547 -0.467", "Si 0.698 -1.853 0.428", "F -0.684 -2.217 -0.403", "F 0.424 -3.165 1.427", "N 0.729 -0.226 -0.602", "Si 0.203 -0.274 -2.330", "O -1.534 -0.651 1.769", "F -0.928 1.607 0.582", "O -1.562 3.098 -1.465", "O 1.185 1.810 2.198", "O 1.420 -0.977 1.657", "H 0.122 0.488 -0.122", "H 0.703 -1.514 -2.953", "H 0.798 0.910 -2.987", "H -1.269 -0.197 -2.349", "H -2.276 -1.048 1.291", "H -1.419 0.244 1.357", "H -1.343 2.522 -0.684", "H -2.093 2.534 -2.046", "H 1.676 0.167 -0.531", "H 0.379 1.887 1.635", "H 1.403 0.861 2.102", "H 1.496 -1.459 2.493"], "intermediate 5": ["F 3.233 -0.470 -0.347", "Si 1.858 0.444 0.058", "F 2.657 1.202 1.342", "F 2.344 1.656 -1.037", "N 0.947 -0.424 -1.463", "Si -0.619 0.246 -2.057", "O 0.358 1.455 0.319", "F -1.146 1.266 2.105", "O -2.972 -0.597 1.596", "O 1.182 -0.800 1.053", "O -0.992 -2.451 0.783", "H 0.827 -1.415 -1.221", "H -0.955 -0.527 -3.278", "H -0.421 1.662 -2.414", "H -1.662 0.036 -1.041", "H 1.625 -0.430 -2.234", "H -0.388 1.346 1.238", "H -3.478 -0.288 0.830", "H 0.468 2.389 0.089", "H -2.327 0.129 1.784", "H 1.399 -0.695 1.989", "H -0.200 -1.869 0.873", "H -1.738 -1.864 1.032"], "saddle 6": ["F 0.603 -2.749 -0.517", "Si -0.361 -1.990 0.641", "F -1.085 -0.942 1.738", "F 0.847 -2.259 1.755", "N 1.573 0.130 0.322", "Si 1.441 1.329 1.561", "O -0.988 -1.021 -0.644", "F 0.126 -0.415 -2.630", "O -2.188 1.389 -0.313", "O -0.288 2.231 -2.132", "O -1.451 -3.235 0.888", "H 2.391 -0.479 0.348", "H 0.123 1.995 1.441", "H 2.480 2.400 1.511", "H 1.563 0.660 2.878", "H 1.409 0.425 -0.640", "H -1.484 -0.202 -0.384", "H -1.526 1.809 -0.915", "H -2.011 1.777 0.557", "H -0.367 -0.745 -1.719", "H -0.035 1.316 -2.387", "H 0.505 2.602 -1.716", "H -1.280 -4.027 0.360"], "the products' complex": ["F 0.465 -0.072 -3.817", "Si 0.554 0.275 -2.211", "F -1.166 0.194 -2.150", "F 2.245 0.392 -2.356", "N -1.379 -1.194 0.679", "Si -2.494 0.242 0.689", "O 0.641 -0.987 -1.134", "F 2.401 -0.878 0.716", "O 2.128 1.771 0.746", "O 0.526 1.868 -1.681", "O 0.660 -1.226 2.585", "H 1.377 -1.086 1.896", "H -1.640 1.430 0.523", "H -3.148 0.223 2.014", "H -3.471 0.057 -0.396", "H -1.877 -2.093 0.656", "H 1.425 -0.998 -0.505", "H 0.691 -0.440 3.150", "H 2.271 0.791 0.757", "H -0.705 -1.174 -0.140", "H -0.364 2.192 -1.478", "H 1.596 1.925 -0.059", "H -0.736 -1.214 1.515"], "saddle 7": ["F 0.674 2.267 2.408", "Si 1.288 1.742 1.032", "F 1.921 3.069 0.378", "F 2.601 0.907 1.396", "N 0.217 1.126 -0.084", "Si 0.041 1.497 -1.777", "O 0.424 -0.591 2.388", "F -1.669 -0.785 0.773", "O -3.425 0.480 -0.696", "O -0.417 -2.477 -0.749", "O 1.881 -2.401 0.760", "H -3.270 0.171 -1.601", "H 1.361 1.877 -2.333", "H -0.910 2.611 -2.020", "H -0.465 0.281 -2.457", "H 1.017 -1.226 1.931", "H -0.439 -0.721 1.927", "H -2.767 -0.019 -0.143", "H -0.467 0.427 0.259", "H -0.944 -1.834 -0.196", "H -0.325 -2.045 -1.612", "H 2.560 -1.906 0.277", "H 1.111 -2.449 0.139"], "intermediate 6": ["F 0.449 1.806 2.278", "Si 0.659 1.258 0.741", "F -0.729 2.096 0.244", "F 1.987 0.316 1.272", "N 1.672 2.098 -0.364", "Si 3.371 1.889 -0.606", "O -0.163 -0.199 0.396", "F -2.299 -0.648 -0.454", "O -4.195 1.225 -0.066", "O -1.863 -3.305 -0.243", "O 0.621 -2.668 0.729", "H -5.047 0.771 -0.142", "H 4.175 2.165 0.612", "H 3.781 2.862 -1.654", "H 3.734 0.529 -1.082", "H 0.270 -1.096 0.554", "H -1.227 -0.357 -0.028", "H -3.523 0.520 -0.212", "H 1.221 2.807 -0.940", "H -2.120 -2.365 -0.392", "H -1.880 -3.715 -1.121", "H -0.217 -3.037 0.350", "H 1.325 -2.952 0.126"], "saddle 8": ["F 0.186 1.745 1.905", "Si 0.665 1.236 0.407", "F -0.694 2.031 -0.275", "F 2.003 0.435 1.140", "N 1.758 2.187 -0.532", "Si 3.482 2.113 -0.534", "O 0.064 -0.263 -0.047", "F -2.313 -0.797 -0.957", "O -3.890 0.827 0.371", "O -2.023 -3.021 0.075", "O 0.198 -2.577 0.929", "H -4.764 0.410 0.396", "H 4.020 0.790 -0.948", "H 4.096 2.448 0.778", "H 3.959 3.119 -1.521", "H 0.284 -1.607 0.566", "H -0.844 -0.316 -0.454", "H -3.320 0.193 -0.139", "H 1.337 2.866 -1.163", "H -2.205 -2.117 -0.397", "H -2.030 -3.705 -0.614", "H -0.850 -2.884 0.524", "H 0.879 -3.114 0.490"], "intermediate 7": ["F 1.769 0.362 -2.791", "Si 0.890 0.186 -1.406", "F 0.032 1.618 -1.794", "F 1.794 -1.234 -1.054", "N 1.453 0.892 0.091", "Si 2.825 0.329 1.002", "O -2.953 0.506 -1.499", "F -2.671 1.397 1.084", "O -0.492 -0.749 -1.510", "O -0.750 0.182 1.827", "O -1.066 -2.247 0.688", "H 1.272 1.893 0.176", "H 2.532 -0.942 1.708", "H 3.115 1.368 2.024", "H 4.053 0.139 0.188", "H -3.655 -0.163 -1.506", "H -2.939 0.845 -0.578", "H -1.828 0.872 1.415", "H -1.341 -0.254 -1.600", "H -0.891 -0.765 1.554", "H 0.018 0.473 1.270", "H -0.355 -2.876 0.886", "H -0.813 -1.830 -0.175"], "saddle 9": ["F 1.558 0.082 -1.702", "Si 0.865 1.225 -0.650", "F 1.659 2.424 -1.437", "F 0.253 2.369 0.456", "N 1.724 0.441 0.738", "Si 2.355 1.453 2.071", "O -2.846 -2.395 -0.857", "F 0.222 -1.128 1.858", "O -1.234 -1.253 -2.765", "O -2.180 -0.417 0.912", "O -0.679 0.829 -1.094", "H 0.940 -0.363 1.292", "H 2.961 2.696 1.548", "H 1.265 1.748 3.021", "H 3.396 0.639 2.740", "H -2.495 -3.238 -0.532", "H -2.636 -1.735 -0.144", "H -1.786 -0.992 -3.518", "H -1.847 -1.726 -2.147", "H -1.369 -0.744 1.370", "H -1.798 0.164 0.218", "H 2.455 -0.186 0.384", "H -0.783 0.106 -1.763"]}, "notes_on_the_results": {"doubts": ["Another path's highest level is nearly as low, and its barrier differs by over 10 kJ/mol. Which of the two is taken is uncertain."]}, "run_times": ["search by a learned potential (OrbMol-v2) plus a model of solvation, 2 runs (13 to 23 atoms): 417 to 1,168 s each on 16 vCPUs (AMD EPYC, Intel Xeon).", "convergence of saddles, with the descents to their ends, by B3LYP-D4 in C-PCM water, in PySCF, 13 runs (23 atoms): 280 to 664 s each on 8 vCPUs (AMD EPYC, Intel Xeon).", "relaxation of the lowest candidates by B3LYP-D4 in C-PCM water, in PySCF, 10 runs (23 atoms): 65 to 469 s each on 8 vCPUs (AMD EPYC, Intel Xeon).", "vibrations by B3LYP-D4 in C-PCM water, in PySCF, 18 runs (23 atoms): 447 to 956 s each on 16 vCPUs (AMD EPYC, Intel Xeon).", "search by a learned potential (OrbMol-v2) plus a model of solvation, 4 runs (3 to 10 atoms): 10 to 213 s each on 4 vCPUs (AMD EPYC).", "relaxation of the lowest candidates by B3LYP-D4 in C-PCM water, in PySCF, 5 runs (3 to 13 atoms): 16 to 163 s each on 4 vCPUs (AMD EPYC).", "vibrations by B3LYP-D4 in C-PCM water, in PySCF, 5 runs (3 to 13 atoms): 7 to 176 s each on 4 vCPUs (AMD EPYC).", "def2-TZVPD single points in PySCF, in four functionals in SMD water, and in ωB97M-V also in C-PCM and a vacuum, 23 runs (3 to 23 atoms): 18 to 869 s each on 4 vCPUs (AMD EPYC, Intel Xeon)."]}